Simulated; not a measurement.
{"formula": "Cu3VSe2S2", "space_group": "Cmm2", "property": "band gap under pressure", "method": {"name": "r²SCAN, from cells of slightly less and more volume with the shape and atoms relaxed, at 0 K", "program": "dft", "known_error": "In our tests of r²SCAN on nine mostly stiff crystals without moments, the gap's dE/d ln V was on average 1.0 eV from the measured one and its dE/dP 7 meV per GPa, though a soft crystal's error per GPa can be many times that."}, "notes": ["The remaining notes are on the crystal's structure and ground state.", "r²SCAN puts Cu's and Ag's filled d levels too high, so such a compound's gap is typically 0.6 to 1.1 eV too narrow, and can close."], "caution": "Some of these results are doubtful; see the notes after them.", "values": {"gap_slope_with_pressure_meV_per_GPa": 6.6, "gap_slope_with_log_volume_eV": -0.28, "least_direct_gap_slope_with_log_volume_eV": -1.02, "hydrostatic_bulk_modulus_GPa": 43.3}, "structure": {"cell": {"a": 7.615, "b": 7.886, "c": 5.475}, "sites": [["Cu", "2a", 0, 0, 0], ["Cu", "4c", 0.25, 0.25, 0.4821], ["V", "2a", 0, 0, 0.4928], ["Se", "4d", 0.2524, 0, 0.7372], ["S", "4e", 0, 0.2274, 0.258]], "relaxed_in": "r²SCAN", "starting_structure": "a calculated one from the Materials Project"}, "ground_state": {"method": "r²SCAN", "program": "dft", "energy_above_hull_meV_per_atom": 0, "band_gap_eV": 1.04, "magnetic_order": "none"}, "notes_on_the_results": {"notes": ["With 2% less and more volume (steps of 0.02 in ln V), and the shape and atoms relaxed, the pressure changes by +0.91 and −0.83 GPa, which is a bulk modulus of 43.3 GPa. Each 1% of volume changes a by 0.30%, b by 0.36% and c by 0.34%.", "The r²SCAN gap changes by +5 meV when squeezed and by −7 meV when stretched, so dE/d ln V is −0.28 eV and dE/dP is 6.6 meV per GPa.", "The least direct gap changes by +21 meV when squeezed and by −20 meV when stretched, so its dE/d ln V is −1.02 eV and its dE/dP is 23.5 meV per GPa.", "A slope of under 1 eV in the volume is within the method's error, so even its sign is unsure."]}, "run_times": {"this_property": ["r²SCAN relaxation in a fixed cell, 6 runs (8 atoms, 240 k-points): from 12 s (2 steps) to 24 s (4 steps) on 16 vCPUs (AMD EPYC), summing to 1.8 min.", "r²SCAN single point with band energies, 3 runs (8 atoms): from 13 s (48 k-points, bands at 49 k-points) to 18 s (54 k-points, bands at 49 k-points) on 4 vCPUs (AMD EPYC), summing to 47 s.", "Together these used 32 vCPU-minutes."]}}